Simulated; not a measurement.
{"formula": "Ni9InAl2", "space_group": "P4/mmm", "property": "Bader charges", "method": {"name": "r²SCAN, with Bader's analysis of the density", "program": "our DFT code", "known_error": "In our tests on over 100 crystals, our DFT code's and VASP's mean charges of an element differed by 0.01 e in the median, and by about 0.3 e at most, in perchlorates, where our DFT code's match a calculation with all the electrons."}, "notes": ["Sites are numbered by element in the order of the structure's list, and are given only where an element's atoms differ by 0.05 e or more.", "A Bader charge is not an oxidation state: in a salt it's usually smaller, and in an alloy it also counts how the atoms share the space.", "Our own script averages the atoms' charges, and gives any maximum of the density on a bond between two like atoms of a non-metal or metalloid to those atoms.", "Electrons between the atoms, as in an electride, count as an atom's unless the density has a maximum there."], "caution": "The crystal's structure or ground state is in some doubt; see the notes after the results.", "values": {"mean_charges_e": {"Ni": -0.51, "In": 0.55, "Al": 2.03}, "charges_of_unlike_sites_e": {"Ni1": -0.23, "Ni2": -0.72, "Ni3": -0.56, "Ni4": -0.46}, "mean_basin_volumes_Å3": {"Ni": 12.7, "In": 13.8, "Al": 5.1}}, "structure": {"cell": {"a": 3.591, "c": 10.722}, "sites": [["Ni", "1a", 0, 0, 0], ["Ni", "2e", 0, 0.5, 0.5], ["Ni", "2g", 0, 0, 0.3391], ["Ni", "4i", 0, 0.5, 0.1799], ["In", "1c", 0.5, 0.5, 0], ["Al", "2h", 0.5, 0.5, 0.3391]], "relaxed_in": "r²SCAN", "starting_structure": "a calculated one from the Alexandria database"}, "ground_state": {"method": "r²SCAN", "program": "our DFT code", "energy_above_hull_meV_per_atom": 30, "magnetic_order": "ferromagnetic"}, "notes_on_the_results": {"notes": ["The remaining notes are on the crystal's structure and ground state.", "DFT often gives a metal weak moments that the real one lacks, so this one's may not be real."]}, "run_times": {"this_property": ["Our DFT code, r²SCAN single point with Bader charges (12 atoms, 600 k-points, spin-polarised): 33 s on 16 vCPUs (AMD EPYC)."]}}